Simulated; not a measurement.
{"property": "hyperfine couplings of a paramagnetic defect, as ESR and ENDOR would see them", "host": "wurtzite GaN", "formula": "GaN", "defect": "Li on a site of Ga next to an interstitial H", "symbol": "Li_Ga–H_i", "charge": 0, "spin_S": "1/2", "method": "Every coupling is calculated by DFT, and not measured, in the plane-wave PAW program VASP 6.6.1 (a patched build), with the tensors as in Szász, Hornos, Marsman and Gali (Phys. Rev. B 88, 075202). Each is under its method's name: the screened hybrid HSE06; DD-PBE0, an unscreened hybrid with a share of 1/ε∞ = 0.184 of exact exchange (with ε∞ from r²SCAN in our DFT code); the meta-GGA r²SCAN; or the GGA PBEsol. With less exact exchange a trapped carrier tends to spread further. The cell has 156 sites, on r²SCAN's lattice from our DFT code, with the Γ point alone, a cutoff of 435 eV and the PAW files Ga_d_GW, H, Li_sv_GW and N. The starting structure and the spin came from an earlier search over sites, shapes and spins, in r²SCAN and HSE06 in our DFT code. HSE06 relaxed it at that spin, aiming at forces under 0.05 eV/Å. Each method was then made self-consistent at that one structure and spin, from HSE06's orbitals. To show the one k-point's error, which is probably smaller in the hybrids, PBEsol was also run on a 2×2×2 Monkhorst–Pack mesh. The contact term includes VASP's perturbative term for the core's polarisation at N, which VASP finds with a GGA's potential in every method. It leaves out the frozen core's polarisation at Ga. The calculation is scalar-relativistic, with no spin–orbit coupling, and so has no g shift and no orbital term. It has no vibrations either. Nuclear spins, moments and abundances are from EasySpin's table, after Stone (IAEA INDC(NDS)-0658 and 0650).", "lab_check": "For nuclei other than transition-metal guests' own, the method passed its check against 73 measured couplings of 45 centres: HSE06's median error in a coupling's size was 7%, with 65 within 30%. DD-PBE0's was 7%, r²SCAN's 10% and PBEsol's 19%. HSE06's median error in 16 measured quadrupole couplings' sizes was 8%, and 58 of 71 centres had the point group of their source's model. Signs weren't checked, and many of the measured values were read from abstracts or from others' tables. Another 8 measured centres have no finished calculation.", "known_error": "In tests in HSE06 on a few centres, the largest coupling of the atom with the most spin changed by up to 7% in a cell twice as large (5 centres, in SiC, AlN, Si₃N₄ and HfO₂), by up to 3% with a higher cutoff and finer grids (9 centres), and by under 1% when relaxed further (10). In the first two of those tests, weaker couplings changed by up to 11% and 6%. All of those were at the Γ point. For five more centres in smaller cells of InGaZnO₄, In₂O₃ and ZnO, three of them at a mean-value point, the higher cutoff and finer grids changed none by over 4%. In narrower gaps the spin reaches further, and the errors are larger: for Se⁺ in Si, in PBEsol, 512 sites on a mesh changed the nearest Si's coupling by about 20%, and a weaker one by over a factor of two. Each PAW file was tested on a few small radicals or free ions, against all-electron X2C in PySCF in the same functional, with the coupling's operator by our own code. Each isotope below has VASP's error in a for the worst test with s-like spin, and for the worst with pure p or d spin, whose a comes from polarisation alone, where there was such a test. Those errors are percentages of the all-electron HSE06 value, and a positive one lies on the side away from zero. With p or d spin, much of r²SCAN's and PBEsol's difference from HSE06 in a is this error in the core's treatment, so b and the atoms' spins compare the functionals more fairly. The field gradients weren't tested in that way. Quadrupole couplings of B, Zn, Ga, Ge and In may be somewhat off. Searching 61 defects again, with three times the random moves, found a lower state at 7 of their 183 stable charges (4%).", "definitions": "Couplings are for H = S·A·I, with the state's whole spin S, and include the sign of the isotope's magnetic moment. The isotropic part a is the contact term. The axial part b is half of the dipolar principal value of largest size, so an axial tensor has a + 2b along its axis and a − b across it. At g = 2, 28.0 MHz splits a line by 1 mT. Vzz is the electric field gradient's principal value of largest size, and η is |Vxx − Vyy|/|Vzz|. In the methods other than HSE06, b and Vzz are from the principal values whose axes lie nearest to HSE06's. An atom's spin is the net spin, in electrons, of all the space that is nearer to it than to any other atom, so a vacancy's is shared among its neighbours. The parts by angular momentum are those within its PAW sphere, which misses much of a diffuse orbital and can take in some of a neighbour's. Places are in Å from the defect's middle. They and the axes are in the Cartesian frame of the primitive cell below. A small v is a vacancy.", "notes": ["The quadrupole coupling of Li may be somewhat too large. "], "structure_in_HSE06": {"in_words": "One H lies between the sites, with 1 N at 1.01 Å. One Li lies 0.80 Å from a 4-fold site of Ga, with 4 N at 1.89 to 2.39 Å, 1 H at 1.90 Å and 3 Ga at 2.59 to 2.69 Å. Those two atoms are 1.90 Å apart.", "atoms_as_element_x_y_z_spin": ["H 0.01 0.01 0.95 0.00", "Li -0.01 -0.01 -0.95 0.03", "N -0.06 -0.03 1.96 0.01", "N 1.59 -1.01 -0.83 0.02", "N -0.08 1.88 -0.83 0.02", "N -1.85 -1.07 -0.88 0.76", "N -0.05 -0.03 -3.34 0.01", "Ga -0.06 1.85 2.47 0.00", "Ga 1.57 -0.98 2.47 0.00", "Ga -1.68 -0.97 2.47 0.00", "Ga 1.58 -0.99 -2.74 0.00", "Ga -0.06 1.86 -2.74 0.00", "Ga -1.67 -0.96 -2.85 0.00"]}, "spin_on_all_atoms_by_element": {"HSE06": {"Ga": -0.02, "H": 0.0, "Li": 0.03, "N": 0.98}, "DD-PBE0": {"Ga": -0.02, "H": 0.0, "Li": 0.03, "N": 0.98}, "r²SCAN": {"Ga": -0.03, "H": 0.0, "Li": 0.03, "N": 1.0}, "PBEsol": {"Ga": 0.0, "H": 0.0, "Li": 0.02, "N": 0.97}, "PBEsol on the mesh": {"Ga": 0.01, "H": 0.0, "Li": 0.02, "N": 0.97}}, "isotopes": {"⁷Li": {"I": "3/2", "γ/2π_MHz/T": 16.548, "Q_barn": -0.04, "natural_abundance_percent": 92.41, "tests_on_radicals": {"with s-like spin": {"all_electron_a_in_HSE06_MHz": 385, "VASP's_error_percent": {"HSE06": -5, "r²SCAN": -7, "PBEsol": -4}}}}, "¹H": {"I": "1/2", "γ/2π_MHz/T": 42.577, "natural_abundance_percent": 99.9885, "tests_on_radicals": {"with s-like spin": {"all_electron_a_in_HSE06_MHz": 1440, "VASP's_error_percent": {"HSE06": 0, "r²SCAN": 1, "PBEsol": 0}}}}, "⁶⁹Ga": {"I": "3/2", "γ/2π_MHz/T": 10.248, "Q_barn": 0.171, "natural_abundance_percent": 60.108, "tests_on_radicals": {"with s-like spin": {"all_electron_a_in_HSE06_MHz": 1783, "VASP's_error_percent": {"HSE06": -1, "r²SCAN": -3, "PBEsol": 0}}, "with pure p spin": {"all_electron_a_in_HSE06_MHz": -310, "VASP's_error_percent": {"HSE06": 22, "r²SCAN": 31, "PBEsol": 5}}, "VASP's_error_in_b_in_HSE06_percent": -2}}, "¹⁴N": {"I": "1", "γ/2π_MHz/T": 3.078, "Q_barn": 0.02044, "natural_abundance_percent": 99.632, "tests_on_radicals": {"with s-like spin": {"all_electron_a_in_HSE06_MHz": 127, "VASP's_error_percent": {"HSE06": 2, "r²SCAN": 13, "PBEsol": 5}}, "with pure p spin": {"all_electron_a_in_HSE06_MHz": 26.2, "VASP's_error_percent": {"HSE06": 6, "r²SCAN": 67, "PBEsol": 22}}, "VASP's_error_in_b_in_HSE06_percent": 3}}}, "about_the_shells": "No symmetry was imposed on the runs. The approximate point group has those of the crystal's operations that keep the nearby atoms within 0.07 Å (0.2 Å in a flexible network, if its bonds match), and the main spins and their couplings within 15%, in HSE06 or on a mesh if one was run. Spins and tensors are averaged over it, since the supercell and its k-point often have less symmetry than the defect. Where they split like nuclei by more than that, the group found is too low. A shell is the nuclei of one element that lie about as far from the defect's middle and whose principal values match within about 5% of the largest, by symmetry or by chance. Its values are their mean, and its place, neighbours and axis are those of one of them. Only the defect's own atoms, those with the most spin and the most strongly coupled are given, and none that lies nearly as close to the defect's image in the next cell. The values are for one frozen structure, whose spin can be gathered on fewer atoms than ESR finds. A real centre that hops or tunnels between like distortions shows their average, and one on another of the host's sites may differ.", "approximate_point_group": "Cs", "shells": [{"nucleus": "⁷Li", "count": 1, "role": "the defect's own", "place_Å": "-0.01 -0.01 -0.95", "from_the_nearest_atom_with_the_most_spin_Å": 2.12, "neighbours": "4 N at 1.89 to 2.39 Å, 1 H at 1.90 Å and 3 Ga at 2.59 to 2.69 Å", "spin_on_each_atom": {"HSE06": 0.034, "DD-PBE0": 0.031, "r²SCAN": 0.025, "PBEsol": 0.021, "PBEsol on the mesh": 0.024}, "spin_in_its_sphere_in_HSE06": {"p": 0.004}, "isotropic_a_MHz": {"HSE06": 2.12, "DD-PBE0": -1.22, "PBEsol": -5.47, "PBEsol on the mesh": -6.91}, "axial_b_MHz": {"HSE06": 3.92, "DD-PBE0": 3.68, "r²SCAN": 3.23, "PBEsol": 2.19, "PBEsol on the mesh": 2.45}, "principal_values_in_HSE06_MHz": [9.97, -1.99, -1.61], "axis_of_b_in_HSE06": "0.86 0.50 -0.11", "quadrupole_coupling_eQVzz/h_MHz": {"HSE06": 0.44, "DD-PBE0": 0.43, "r²SCAN": 0.41, "PBEsol": 0.36, "PBEsol on the mesh": 0.36}, "η_in_HSE06": 0.74}, {"nucleus": "¹H", "count": 1, "role": "the defect's own", "place_Å": "0.01 0.01 0.95", "from_the_nearest_atom_with_the_most_spin_Å": 2.82, "neighbours": "1 N at 1.01 Å and 1 Li at 1.90 Å", "spin_on_each_atom": {"HSE06": 0.003, "DD-PBE0": 0.002, "r²SCAN": 0.001, "PBEsol": 0.001, "PBEsol on the mesh": 0.002}, "isotropic_a_MHz": {"HSE06": 0.47, "DD-PBE0": 0.39, "r²SCAN": 0.25, "PBEsol": -0.35, "PBEsol on the mesh": -0.14}, "axial_b_MHz": {"HSE06": 3.28, "DD-PBE0": 2.99, "r²SCAN": 2.48, "PBEsol": 1.72, "PBEsol on the mesh": 1.86}, "principal_values_in_HSE06_MHz": [7.03, -3.4, -2.22], "axis_of_b_in_HSE06": "0.60 0.35 0.72"}, {"nucleus": "⁶⁹Ga", "count": 2, "place_Å": "-1.64 -2.85 -0.13", "from_the_nearest_atom_with_the_most_spin_Å": 1.94, "neighbours": "4 N at 1.92 to 1.94 Å", "spin_on_each_atom": {"HSE06": -0.006, "DD-PBE0": -0.006, "r²SCAN": -0.007, "PBEsol": -0.001, "PBEsol on the mesh": -0.001}, "spin_in_its_sphere_in_HSE06": {"s": -0.006, "p": -0.011, "d": 0.009}, "isotropic_a_MHz": {"HSE06": -103, "DD-PBE0": -98.7, "r²SCAN": -99.1, "PBEsol": -63.6, "PBEsol on the mesh": -67.3}, "axial_b_MHz": {"HSE06": 1.11, "DD-PBE0": 1.54, "r²SCAN": 1.85, "PBEsol": 2.17, "PBEsol on the mesh": 2.29}, "principal_values_in_HSE06_MHz": [-105, -104, -101], "axis_of_b_in_HSE06": "0.58 0.82 0.02", "quadrupole_coupling_eQVzz/h_MHz": {"HSE06": 13.7, "DD-PBE0": 13.0, "r²SCAN": 11.4, "PBEsol": 9.45, "PBEsol on the mesh": 9.85}, "η_in_HSE06": 0.45}, {"nucleus": "⁶⁹Ga", "count": 1, "place_Å": "-1.67 -0.96 -2.85", "from_the_nearest_atom_with_the_most_spin_Å": 1.98, "neighbours": "4 N at 1.93 to 1.98 Å and 1 Li at 2.69 Å", "spin_on_each_atom": {"HSE06": -0.004, "DD-PBE0": -0.003, "r²SCAN": -0.005, "PBEsol": 0.0, "PBEsol on the mesh": 0.001}, "spin_in_its_sphere_in_HSE06": {"s": -0.005, "p": -0.009, "d": 0.01}, "isotropic_a_MHz": {"HSE06": -94.3, "DD-PBE0": -91.4, "r²SCAN": -93.3, "PBEsol": -57.6, "PBEsol on the mesh": -61.1}, "axial_b_MHz": {"HSE06": 2.63, "DD-PBE0": 2.37, "r²SCAN": 1.59, "PBEsol": 1.71, "PBEsol on the mesh": 1.73}, "principal_values_in_HSE06_MHz": [-97.6, -96.2, -89.0], "axis_of_b_in_HSE06": "-0.47 -0.27 0.84", "quadrupole_coupling_eQVzz/h_MHz": {"HSE06": 21.6, "DD-PBE0": 20.1, "r²SCAN": 17.0, "PBEsol": 12.1, "PBEsol on the mesh": 13.2}, "η_in_HSE06": 0.05}, {"nucleus": "¹⁴N", "count": 1, "role": "the one with the most spin in HSE06", "place_Å": "-1.85 -1.07 -0.88", "neighbours": "3 Ga at 1.94 to 1.98 Å and 1 Li at 2.12 Å", "spin_on_each_atom": {"HSE06": 0.756, "DD-PBE0": 0.704, "r²SCAN": 0.613, "PBEsol": 0.411, "PBEsol on the mesh": 0.453}, "spin_in_its_sphere_in_HSE06": {"s": 0.019, "p": 0.502}, "isotropic_a_MHz": {"HSE06": 24.9, "DD-PBE0": 21.8, "r²SCAN": 40.0, "PBEsol": 11.2, "PBEsol on the mesh": 12.3}, "core's_part_of_a_in_HSE06_MHz": -35.8, "axial_b_MHz": {"HSE06": 35.4, "DD-PBE0": 33.3, "r²SCAN": 29.3, "PBEsol": 19.0, "PBEsol on the mesh": 21.0}, "principal_values_in_HSE06_MHz": [95.7, -10.5, -10.4], "axis_of_b_in_HSE06": "0.81 0.47 0.36", "quadrupole_coupling_eQVzz/h_MHz": {"HSE06": 4.37, "DD-PBE0": 3.92, "r²SCAN": 3.02, "PBEsol": 1.16, "PBEsol on the mesh": 1.55}, "η_in_HSE06": 0.05}, {"nucleus": "⁶⁹Ga", "count": 1, "place_Å": "-4.84 -2.79 -0.15", "from_the_nearest_atom_with_the_most_spin_Å": 3.53, "neighbours": "4 N at 1.94 to 1.95 Å", "spin_on_each_atom": {"HSE06": -0.002, "DD-PBE0": -0.002, "r²SCAN": -0.002, "PBEsol": -0.001, "PBEsol on the mesh": -0.001}, "spin_in_its_sphere_in_HSE06": {"s": -0.001, "p": -0.001, "d": 0.001}, "isotropic_a_MHz": {"HSE06": -12.2, "DD-PBE0": -13.4, "r²SCAN": -17.6, "PBEsol": -15.2, "PBEsol on the mesh": -15.3}, "axial_b_MHz": {"HSE06": 0.47, "DD-PBE0": 0.47, "r²SCAN": 0.54, "PBEsol": 0.56, "PBEsol on the mesh": 0.54}, "principal_values_in_HSE06_MHz": [-12.8, -12.6, -11.3], "axis_of_b_in_HSE06": "0.85 0.49 -0.17", "quadrupole_coupling_eQVzz/h_MHz": {"HSE06": -1.86, "DD-PBE0": -1.74, "r²SCAN": -1.37, "PBEsol": -0.73, "PBEsol on the mesh": -0.98}, "η_in_HSE06": 0.76}, {"nucleus": "¹⁴N", "count": 2, "place_Å": "-3.25 -3.72 -0.79", "from_the_nearest_atom_with_the_most_spin_Å": 3.0, "neighbours": "4 Ga at 1.94 to 1.96 Å", "spin_on_each_atom": {"HSE06": 0.05, "DD-PBE0": 0.054, "r²SCAN": 0.056, "PBEsol": 0.052, "PBEsol on the mesh": 0.055}, "spin_in_its_sphere_in_HSE06": {"s": 0.002, "p": 0.037}, "isotropic_a_MHz": {"HSE06": 3.74, "DD-PBE0": 3.28, "r²SCAN": 4.46, "PBEsol": 2.27, "PBEsol on the mesh": 2.39}, "core's_part_of_a_in_HSE06_MHz": -2.74, "axial_b_MHz": {"HSE06": 2.82, "DD-PBE0": 3.02, "r²SCAN": 3.14, "PBEsol": 2.73, "PBEsol on the mesh": 2.86}, "principal_values_in_HSE06_MHz": [9.37, 0.93, 0.92], "axis_of_b_in_HSE06": "0.62 0.78 0.08", "quadrupole_coupling_eQVzz/h_MHz": {"HSE06": 0.28, "DD-PBE0": 0.31, "r²SCAN": 0.29, "PBEsol": 0.23, "PBEsol on the mesh": 0.24}, "η_in_HSE06": 0.31}, {"nucleus": "⁶⁹Ga", "count": 2, "place_Å": "-6.44 -0.03 -0.15", "from_the_nearest_atom_with_the_most_spin_Å": 4.76, "neighbours": "4 N at 1.94 to 1.95 Å", "spin_on_each_atom": {"HSE06": 0.002, "DD-PBE0": 0.003, "r²SCAN": 0.002, "PBEsol": 0.002, "PBEsol on the mesh": 0.003}, "spin_in_its_sphere_in_HSE06": {"p": 0.003, "d": 0.001}, "isotropic_a_MHz": {"HSE06": -5.0, "DD-PBE0": -6.63, "r²SCAN": -11.0, "PBEsol": -7.9, "PBEsol on the mesh": -7.47}, "axial_b_MHz": {"HSE06": 2.17, "DD-PBE0": 2.29, "r²SCAN": 2.18, "PBEsol": 1.89, "PBEsol on the mesh": 2.11}, "principal_values_in_HSE06_MHz": [-7.25, -7.08, -0.67], "axis_of_b_in_HSE06": "0.81 -0.50 -0.31", "quadrupole_coupling_eQVzz/h_MHz": {"HSE06": -3.53, "DD-PBE0": -3.44, "r²SCAN": -3.12, "PBEsol": -2.47, "PBEsol on the mesh": -2.69}, "η_in_HSE06": 0.89}], "agreement_between_methods": {"about": "Each is against HSE06. The overlap is 1 − Σ|s − s′|/Σ(|s| + |s′|) over all atoms, and is 1 where their spins are the same. The counts and the mean are over the shells above that have a principal value of 5 MHz or more in HSE06, and the mean is of the changes' sizes, in the principal value whose axis lies nearest to that of HSE06's largest.", "DD-PBE0": {"overlap_of_the_atoms'_spins": 0.95, "shells_with_the_same_sign_of_a": "7 of 8", "same_strongest_shell": true, "mean_change_in_the_largest_principal_value_percent": 12}, "r²SCAN": {"overlap_of_the_atoms'_spins": 0.85, "shells_with_the_same_sign_of_a": "7 of 7", "same_strongest_shell": true, "mean_change_in_the_largest_principal_value_percent": 25}, "PBEsol": {"overlap_of_the_atoms'_spins": 0.65, "shells_with_the_same_sign_of_a": "6 of 8", "same_strongest_shell": true, "mean_change_in_the_largest_principal_value_percent": 47}}, "host_crystal": {"space_group": "P6_3mc", "primitive_cell_Å": ["3.1839 0.0000 0.0000", "-1.5920 2.7574 0.0000", "0.0000 0.0000 5.1846"], "supercell_matrix": [[3, -1, 1], [-2, -3, 2], [1, -2, -2]], "nearest_image_Å": 12.6}, "run_times": ["a rough start in PBEsol or PBEsol+U, an HSE06 relaxation, and the couplings in HSE06 and then in the three other methods, and in PBEsol on a mesh, in VASP (157 atoms): 7,683 s on 32 vCPUs (AMD EPYC)."]}